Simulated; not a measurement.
{"formula": "CaLaCrSnO6", "space_group": "Pc", "property": "effective masses", "method": {"name": "r²SCAN+U without spin–orbit coupling or phonons, as the bare bands' conductivity masses, averaged over each edge's carriers at 300 K", "program": "The DFT code and BoltzTraP2 26.3.1"}, "notes": ["A carrier's mass is the harmonic mean over directions.", "The distance to the next band is the least at one k-point, among the states within 0.1 eV of the edge.", "A density-of-states mass is that of one band with both spins which would hold as many carriers.", "The moments are held in their order, which a real crystal may have lost at 300 K. Another order, even of nearly the same energy, can halve or double a heavy mass.", "These masses can depend strongly on the U, and with the same U two codes differed by a quarter in one of our tests. Real carriers in such a crystal may hop as small polarons, which are left out.", "Coordinates of k are in the reciprocal axes of the conventional cell.", "The remaining notes are on the crystal's structure and ground state.", "In our tests on oxides, the gap in r²SCAN with a U missed measured ones by 0.5 eV on average, and was about as often too wide as too narrow.", "r²SCAN+U can choose the wrong magnetic order, or give one to a crystal that really has none."], "caution": "Some of these results are doubtful; see the notes after them.", "structure": {"cell": {"a": 5.531, "b": 5.615, "c": 9.597, "beta": 124.97}, "sites": [["Ca", "2a", 0, 0.2024, 0], ["La", "2a", 0.4782, 0.287, 0.4991], ["Cr", "2a", 0.2375, 0.2501, 0.7501], ["Sn", "2a", 0.7362, 0.2501, 0.2484], ["O", "2a", 0.0748, 0.035, 0.294], ["O", "2a", 0.3906, 0.4597, 0.2013], ["O", "2a", 0.4785, 0.0417, 0.7052], ["O", "2a", 0.5758, 0.2722, 0.9956], ["O", "2a", 0.909, 0.2225, 0.5031], ["O", "2a", 0.9938, 0.4536, 0.7973]], "relaxed_in": "r²SCAN+U (U = 1 eV on Cr)", "starting_structure": "a calculated one from the Alexandria database"}, "values": {"electron_mass_mₑ": 1.1, "electron_masses_by_direction_mₑ": {"along b": 1.1, "at 9° from the normal to the ab plane": 1.1, "at 9° from a": 1.2}, "electron_density_of_states_mass_mₑ": 1.1, "effective_density_of_conduction_states_at_300_K_per_cm3": 3e+19, "conduction_bottom_at": "Γ", "distance_to_the_next_conduction_band_of_its_spin_eV": 0.0, "distance_to_the_conduction_bottom_of_the_other_spin_eV": 0.64, "hole_mass_mₑ": 3.1, "hole_masses_by_direction_mₑ": {"along b": 2.9, "at 5° from a": 2.9, "at 5° from the normal to the ab plane": 3.7}, "hole_density_of_states_mass_mₑ": 3.1, "effective_density_of_valence_states_at_300_K_per_cm3": 1.4e+20, "valence_top_at": "zone-boundary point k = (0.5, 0.5, −0.5)", "distance_to_the_next_valence_band_of_its_spin_eV": 0.0, "distance_to_the_valence_top_of_the_other_spin_eV": 1.26}, "ground_state": {"method": "r²SCAN+U", "program": "dft", "energy_above_hull_meV_per_atom": 33, "magnetic_order": "ferromagnetic"}, "notes_on_the_results": {"notes": ["Two bands of one spin meet at the valence top.", "The remaining notes are on the crystal's structure and ground state.", "The gap depends on the magnetic order: on the k-points of the final runs in r²SCAN+U, an order with opposed spins at +1.3 meV per Cr has a gap about 0.3 eV wider than the given order's."], "on_the_method": {"known_error": "We have no test on magnets or on bands as narrow as its holes', whose masses depend strongly on the functional and the U, and whose real carriers often hop as small polarons."}}, "run_times": {"this_property": ["r²SCAN+U single point with band energies, 5 runs (20 atoms, 192 k-points, spin-polarised): from 67 s (bands at 67 k-points) to 2.9 min (bands at 320 k-points) on 16 vCPUs (AMD EPYC), summing to 10 min.", "BoltzTraP2, band interpolation and Boltzmann transport (20 atoms, 8 bands, 584 irreducible k-points): 6 s on 4 vCPUs (AMD EPYC).", "Together these used 2.8 vCPU-hours."]}}